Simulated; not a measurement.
{"material": "amorphous Zr₀.₇Nb₀.₃O₂.₁₅ on GaN", "family": "amorphous insulators on GaN and silicon carbide", "design": {"channel": "GaN", "host": "Zr", "guest": "Nb", "share": 0.3, "nitrogen": 0}, "what": "one cell of amorphous Zr₀.₇Nb₀.₃O₂.₁₅", "formula": "Nb10Zr23O71", "method": "Quenched from the melt with the learned potential PET-MAD, which also gave the vibrations, and relaxed with its cell in r²SCAN (our DFT code). The gap with vibrations is from one snapshot, so its difference from the gap at rest is noisy. A gap is at Γ. It passes over one filled level for every 20 anions, and up to as many empty ones that are spread over fewer than ten atoms. The optical permittivity is from r²SCAN in VASP.", "check_against_measurements": {"summary": "Barriers for holes were compared with 18 photoemission values from three groups, mostly of simple oxides on GaN. A change of insulator within one group's values was 0.63 eV off, against 1.03 eV for predicting no change, but among the metal oxides alone it was hardly better than predicting no change. Barriers for electrons failed the same check (1.6 eV off, no better than no change), and oxynitrides, the interface's own dipole and the other properties are unchecked.", "properties": {"barrier for holes": {"bar": "missed, with an error in a change of 0.63 eV, where 0.5 was allowed and predicting no change gives 1.03", "least_change_taken_as_resolved": "0.65 eV"}}, "failed": {"barrier for electrons": "an error in a change of 1.63 eV, against a bar of 0.50 and 1.60 for predicting no change"}}, "known_limit": "Against 12 measured cases on GaN and SiC, ten of this method's conduction edges were within about 0.8 eV, as often high as low. MgO's was about 3 eV too low, and that of an oxide of Al and Ti 1.5 eV too high. So a change in the barrier for electrons between insulators was no better than predicting none.", "caveats": ["By our own rule, a cell is partly crystallised if its cations' strongest Bragg peak is over half a perfect crystal's. Glassy ones have 0.15 to 0.4 of it, and some lie between.", "The hybrid's gaps of these glasses can miss those of real films by about 2 eV either way. Silica's is 9.9 eV against a measured 8.9 (Afanas'ev and Stesmans, 2000), and MgO's barriers on GaN are 2.3 eV for holes and 0.1 for electrons, against a measured 1.2 and 2.8 (Supardan and colleagues, 2019)."], "quench_ps": 13.8, "partly_crystallised": false, "density_g_cm3": 4.641, "optical_permittivity_zz": 4.109, "gap_ev": {"r2scan": 3.943, "hse06": 5.005, "dielectric_dependent_pbe0": 5.713, "dielectric_dependent_pbe0_with_vibrations": 5.386}, "cations": {"Nb": {"anions_around": 5.6, "median_bond_angstrom": 1.975}, "Zr": {"anions_around": 6.348, "median_bond_angstrom": 2.116}}, "largest_force_left_ev_angstrom": 0.049, "structure_from_learned_potential": {"lattice_angstrom": [[11.476, 0.0, 0.0], [0.0, 11.476, 0.0], [0.0, 0.0, 11.476]], "sites_fractional": [["Nb", 0.8994, 0.9075, 0.0736], ["O", 0.4865, 0.2326, 0.7696], ["O", 0.5776, 0.1306, 0.5989], ["Nb", 0.1058, 0.5024, 0.4057], ["O", 0.942, 0.7545, 0.0416], ["O", 0.0712, 0.9267, 0.9471], ["O", 0.1167, 0.6636, 0.3491], ["O", 0.7236, 0.2504, 0.8022], ["O", 0.2116, 0.8164, 0.5336], ["O", 0.8924, 0.5054, 0.0144], ["O", 0.0283, 0.4761, 0.2224], ["O", 0.9028, 0.5318, 0.7945], ["O", 0.8377, 0.9996, 0.9444], ["O", 0.4633, 0.3736, 0.5817], ["Zr", 0.8978, 0.6641, 0.6741], ["Nb", 0.0234, 0.8801, 0.8003], ["O", 0.0109, 0.3774, 0.4472], ["O", 0.1989, 0.5011, 0.5378], ["Nb", 0.2697, 0.0482, 0.4603], ["Zr", 0.4011, 0.244, 0.2852], ["O", 0.3963, 0.8872, 0.7967], ["Nb", 0.3658, 0.2807, 0.8916], ["Zr", 0.3531, 0.9244, 0.197], ["O", 0.9842, 0.0218, 0.7343], ["O", 0.4388, 0.7671, 0.569], ["O", 0.6527, 0.5162, 0.4299], ["O", 0.1299, 0.4893, 0.974], ["Zr", 0.6532, 0.371, 0.3385], ["O", 0.8646, 0.8105, 0.7946], ["O", 0.2424, 0.2978, 0.9861], ["O", 0.6329, 0.0381, 0.8385], ["O", 0.3954, 0.9489, 0.3818], ["Zr", 0.0166, 0.6207, 0.9401], ["Zr", 0.5811, 0.6327, 0.5268], ["O", 0.244, 0.2495, 0.2083], ["Zr", 0.6067, 0.3114, 0.6588], ["O", 0.9981, 0.8967, 0.4076], ["O", 0.6826, 0.4326, 0.1682], ["Zr", 0.6181, 0.0598, 0.2255], ["Nb", 0.9195, 0.2482, 0.3801], ["O", 0.1327, 0.0631, 0.5401], ["Nb", 0.748, 0.1443, 0.9355], ["Zr", 0.7958, 0.413, 0.8767], ["Zr", 0.9652, 0.0011, 0.5606], ["O", 0.898, 0.1662, 0.5221], ["O", 0.2946, 0.6549, 0.7373], ["Zr", 0.2872, 0.5762, 0.93], ["O", 0.3601, 0.8656, 0.0327], ["O", 0.9862, 0.8246, 0.6142], ["Zr", 0.165, 0.3965, 0.1299], ["Zr", 0.2628, 0.9474, 0.9252], ["Zr", 0.5189, 0.9085, 0.4912], ["Zr", 0.7104, 0.8943, 0.7643], ["O", 0.4161, 0.5748, 0.4522], ["O", 0.5745, 0.207, 0.334], ["O", 0.2292, 0.0373, 0.0816], ["O", 0.1841, 0.703, 0.9595], ["O", 0.9958, 0.0025, 0.1592], ["O", 0.7894, 0.9844, 0.5984], ["O", 0.0442, 0.1712, 0.324], ["O", 0.6813, 0.4568, 0.7386], ["O", 0.3276, 0.5126, 0.102], ["O", 0.4781, 0.3294, 0.9973], ["O", 0.2348, 0.4617, 0.3057], ["O", 0.9836, 0.6223, 0.5209], ["O", 0.2154, 0.0193, 0.3012], ["O", 0.8326, 0.3787, 0.3105], ["Zr", 0.8526, 0.5058, 0.182], ["O", 0.541, 0.8986, 0.1964], ["O", 0.3296, 0.1956, 0.4388], ["O", 0.7062, 0.2973, 0.5087], ["O", 0.4675, 0.5894, 0.9371], ["O", 0.7891, 0.6579, 0.227], ["O", 0.4436, 0.0978, 0.1952], ["O", 0.604, 0.7645, 0.4067], ["O", 0.7912, 0.1518, 0.3217], ["O", 0.7652, 0.8986, 0.1661], ["O", 0.0434, 0.6989, 0.7853], ["O", 0.0534, 0.2486, 0.1041], ["O", 0.7217, 0.6844, 0.6441], ["O", 0.6684, 0.504, 0.9557], ["O", 0.3713, 0.9952, 0.5949], ["Nb", 0.0702, 0.7685, 0.4685], ["Zr", 0.5313, 0.4803, 0.08], ["O", 0.6428, 0.769, 0.861], ["O", 0.5776, 0.9144, 0.6579], ["O", 0.3269, 0.4213, 0.7988], ["O", 0.6616, 0.1358, 0.0697], ["Zr", 0.6021, 0.6084, 0.8219], ["O", 0.3288, 0.7557, 0.2556], ["Zr", 0.4787, 0.0545, 0.7387], ["Zr", 0.7176, 0.1146, 0.494], ["Zr", 0.3682, 0.5946, 0.2815], ["Nb", 0.1209, 0.1228, 0.1744], ["O", 0.4777, 0.4032, 0.2557], ["O", 0.186, 0.8886, 0.7572], ["O", 0.3414, 0.1033, 0.8655], ["O", 0.644, 0.9892, 0.392], ["Nb", 0.3175, 0.8034, 0.6763], ["O", 0.5307, 0.6304, 0.1922], ["O", 0.5008, 0.5843, 0.6802], ["Zr", 0.6466, 0.7572, 0.2366], ["Zr", 0.3546, 0.496, 0.6241], ["O", 0.841, 0.2681, 0.9794]]}, "structure_after_r2scan": {"lattice_angstrom": [[11.856, -0.17, -0.06], [-0.17, 10.997, -0.283], [-0.06, -0.283, 11.435]], "sites_fractional": [["Nb", 0.8914, 0.9045, 0.0712], ["O", 0.4816, 0.2226, 0.7657], ["O", 0.5835, 0.1073, 0.5891], ["Nb", 0.0942, 0.4978, 0.4125], ["O", 0.9354, 0.7469, 0.0384], ["O", 0.0745, 0.9085, 0.9439], ["O", 0.0855, 0.6581, 0.3349], ["O", 0.7221, 0.2526, 0.8048], ["O", 0.206, 0.8419, 0.506], ["O", 0.8955, 0.5065, 0.0173], ["O", 0.0131, 0.4159, 0.2437], ["O", 0.8964, 0.5314, 0.7961], ["O", 0.8445, 0.0075, 0.9478], ["O", 0.4729, 0.3716, 0.5837], ["Zr", 0.9034, 0.6624, 0.6717], ["Nb", 0.0325, 0.8911, 0.79], ["O", 0.004, 0.3724, 0.4723], ["O", 0.2019, 0.4817, 0.5255], ["Nb", 0.2659, 0.0529, 0.4673], ["Zr", 0.4019, 0.2403, 0.2937], ["O", 0.3923, 0.8689, 0.79], ["Nb", 0.37, 0.2645, 0.8907], ["Zr", 0.3601, 0.9178, 0.199], ["O", 0.9922, 0.0413, 0.7366], ["O", 0.4248, 0.7832, 0.5368], ["O", 0.639, 0.5271, 0.4436], ["O", 0.1236, 0.5111, 0.0127], ["Zr", 0.6568, 0.3743, 0.3532], ["O", 0.8747, 0.8169, 0.7864], ["O", 0.2514, 0.3333, 0.9736], ["O", 0.64, 0.0304, 0.8299], ["O", 0.4074, 0.9813, 0.3798], ["Zr", 0.0131, 0.6195, 0.9366], ["Zr", 0.5756, 0.6557, 0.5404], ["O", 0.2507, 0.2404, 0.2058], ["Zr", 0.6023, 0.3081, 0.664], ["O", 0.9847, 0.9049, 0.4024], ["O", 0.6824, 0.4214, 0.1778], ["Zr", 0.6119, 0.067, 0.2213], ["Nb", 0.9247, 0.2711, 0.356], ["O", 0.132, 0.0792, 0.5415], ["Nb", 0.7454, 0.1424, 0.9364], ["Zr", 0.7859, 0.4211, 0.8842], ["Zr", 0.966, 0.0182, 0.5617], ["O", 0.9017, 0.1678, 0.4924], ["O", 0.2751, 0.6549, 0.6815], ["Zr", 0.2911, 0.5418, 0.9433], ["O", 0.3844, 0.8492, 0.0369], ["O", 0.9915, 0.8311, 0.6071], ["Zr", 0.1646, 0.3856, 0.1365], ["Zr", 0.2662, 0.8882, 0.9309], ["Zr", 0.5244, 0.9371, 0.4903], ["Zr", 0.7189, 0.8801, 0.7445], ["O", 0.4141, 0.5673, 0.4604], ["O", 0.5665, 0.2065, 0.3464], ["O", 0.2312, 0.9976, 0.0858], ["O", 0.2178, 0.7027, 0.9324], ["O", 0.9986, 0.9858, 0.1601], ["O", 0.7943, 0.9936, 0.5995], ["O", 0.0381, 0.1766, 0.3007], ["O", 0.665, 0.4661, 0.751], ["O", 0.3367, 0.5037, 0.1139], ["O", 0.4793, 0.3173, 0.9983], ["O", 0.2214, 0.475, 0.2991], ["O", 0.9987, 0.6184, 0.5221], ["O", 0.2152, 0.0163, 0.3073], ["O", 0.8279, 0.4195, 0.3423], ["Zr", 0.8416, 0.5018, 0.1854], ["O", 0.5419, 0.8962, 0.1999], ["O", 0.3195, 0.2091, 0.4457], ["O", 0.7051, 0.3036, 0.523], ["O", 0.4613, 0.583, 0.9539], ["O", 0.7877, 0.6605, 0.2305], ["O", 0.445, 0.1012, 0.1836], ["O", 0.6061, 0.7782, 0.4161], ["O", 0.7774, 0.1913, 0.3113], ["O", 0.7621, 0.9013, 0.1618], ["O", 0.0429, 0.6967, 0.7825], ["O", 0.0787, 0.2213, 0.079], ["O", 0.7341, 0.7024, 0.6367], ["O", 0.6647, 0.5128, 0.9728], ["O", 0.3708, 0.0057, 0.602], ["Nb", 0.0631, 0.7785, 0.4545], ["Zr", 0.5327, 0.4764, 0.0922], ["O", 0.6582, 0.7701, 0.8661], ["O", 0.574, 0.8849, 0.6553], ["O", 0.336, 0.423, 0.7939], ["O", 0.6557, 0.1304, 0.0639], ["Zr", 0.5851, 0.6124, 0.8397], ["O", 0.3281, 0.7529, 0.2664], ["Zr", 0.4815, 0.0333, 0.7503], ["Zr", 0.7296, 0.1222, 0.4877], ["Zr", 0.3709, 0.5873, 0.2894], ["Nb", 0.1311, 0.1034, 0.1709], ["O", 0.4771, 0.4034, 0.263], ["O", 0.1871, 0.8915, 0.7455], ["O", 0.3506, 0.091, 0.8804], ["O", 0.6587, 0.9919, 0.3799], ["Nb", 0.3103, 0.8089, 0.6474], ["O", 0.5343, 0.632, 0.2039], ["O", 0.4918, 0.6069, 0.6892], ["Zr", 0.651, 0.7662, 0.2488], ["Zr", 0.3549, 0.4917, 0.6159], ["O", 0.826, 0.28, 0.9933]]}, "run_times": ["r²SCAN and HSE06 on the channel's crystal in our DFT code (4 atoms): 11 s on 16 vCPUs (Intel Xeon).", "melt, quench and vibrations of the glass with PET-MAD, 6 runs (104 atoms): 1,535 to 2,185 s each on 4 vCPUs (AMD EPYC).", "r²SCAN relaxation of the glass in our DFT code, 6 runs (104 atoms): 171 to 678 s each on 16 vCPUs (AMD EPYC, Intel Xeon).", "levels of the glass in our DFT code, once with HSE06 and twice with dielectric-dependent PBE0, 6 runs (104 atoms): 225 to 460 s each on 16 vCPUs (AMD EPYC, Intel Xeon).", "melt and quench of the insulator on the channel with PET-MAD, 10 runs (281 atoms): 625 to 1,730 s each on 16 vCPUs (AMD EPYC, Intel Xeon).", "r²SCAN relaxation of the stack in our DFT code, 10 runs (371 atoms): 413 to 655 s each on 16 vCPUs (AMD EPYC, Intel Xeon)."]}